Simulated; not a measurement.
{"formula": "Ti4VNi3", "space_group": "P4/mmm", "property": "electric field gradients and quadrupole couplings", "method": {"name": "r²SCAN", "program": "our DFT code", "known_error": "In our tests on 74 crystals, none a known magnet or with a U, 83 quadrupole couplings lay typically 10% from the measured ones, but small ones can be far off, and in four salts with nearly degenerate d orbitals Fe's Mössbauer splittings were mostly 1.6 to 3 times too large."}, "notes": ["The gradients are for atoms at rest. Vzz is the tensor's principal value of largest size. A coupling is the size of eQVzz/h, for the isotope's tabulated quadrupole moment Q (Stone, IAEA, INDC(NDS)-0833, 2021). A site's number counts its element's sites in the structure's order.", "The gradients are those of the magnetic state, whose order, uneven filling of the orbitals or slight distortion can give a site a gradient or an asymmetry that the structure's symmetry forbids. Where it makes a site's atoms differ, the largest is given. An NQR line leaves out the hyperfine field of that order, which would split it.", "The remaining notes are on the crystal's structure and ground state.", "r²SCAN can give a metal moments that are too large, or that the real one lacks, and can choose the wrong order."], "caution": "Some of these results are doubtful; see the notes after them.", "structure": {"cell": {"a": 3.046, "c": 11.996}, "sites": [["Ti", "2g", 0, 0, 0.1357], ["Ti", "2g", 0, 0, 0.3804], ["V", "1c", 0.5, 0.5, 0], ["Ni", "1d", 0.5, 0.5, 0.5], ["Ni", "2h", 0.5, 0.5, 0.26]], "relaxed_in": "r²SCAN", "starting_structure": "a calculated one from the Alexandria database"}, "values": {"sites": {"Ti1": {"Vzz_1e21_V_per_m2": 0.65, "asymmetry": 0.0, "isotope": "49Ti", "quadrupole_coupling_size_MHz": 3.88, "highest_NQR_line_MHz": 0.831}, "Ti2": {"Vzz_1e21_V_per_m2": 0.37, "asymmetry": 0.0, "isotope": "49Ti", "quadrupole_coupling_size_MHz": 2.19, "highest_NQR_line_MHz": 0.469}, "V": {"Vzz_1e21_V_per_m2": 4.41, "asymmetry": 0.0, "Vzz_axis": "along c", "isotope": "51V", "quadrupole_coupling_size_MHz": 5.54, "highest_NQR_line_MHz": 1.19}, "Ni1": {"Vzz_1e21_V_per_m2": 1.79, "asymmetry": 0.0, "isotope": "61Ni", "quadrupole_coupling_size_MHz": 7.01, "highest_NQR_line_MHz": 3.5}, "Ni2": {"Vzz_1e21_V_per_m2": -1.92, "asymmetry": 0.0, "isotope": "61Ni", "quadrupole_coupling_size_MHz": 7.53, "highest_NQR_line_MHz": 3.77}}}, "ground_state": {"method": "r²SCAN", "program": "our DFT code", "energy_above_hull_meV_per_atom": 49, "magnetic_order": "antiferromagnetic", "kind_of_order_is_decided_in_this_method": false}, "notes_on_the_results": {"notes": ["By Löwdin's projections, V's d orbitals hold 3.97 electrons, and dxy + dx²−y² − (dxz + dyz)/2 − dz² is −0.01, with z along the axis of Vzz. These counts move charge from anions to cations, so they compare only between sites with like neighbours, and to about 0.03 electron. A positive imbalance makes Vzz more positive, but uneven p orbitals, which aren't counted, often outweigh it.", "The gradient at Ni1 and Ni2 is less sure than the known error says. In our repeats of gradients over 0.3 × 10²¹ V/m² that passed our other checks, our DFT code's and VASP's sizes differed by over a quarter at 17 of 48 sites of Ni and 12 of 44 of Ir, against 4% of all others.", "At Ti1, Ti2, Ni1 and Ni2, a coarser mesh of k-points may change the gradient by up to a quarter, or by 0.04 × 10²¹ V/m² where it is small.", "The remaining notes are on the crystal's structure and ground state.", "The magnetic order is undecided, since the lowest states are too close to rank with confidence."]}, "run_times": {"this_property": ["Our DFT code, r²SCAN single point with electric field gradients, 2 runs (16 atoms, spin-polarised): 40 s (384 k-points) and 59 s (864 k-points) on 16 vCPUs (AMD EPYC).", "Our DFT code, r²SCAN single point (16 atoms, 512 k-points, spin-polarised): 51 s on 16 vCPUs (AMD EPYC).", "Together these used 40 vCPU-minutes."]}}